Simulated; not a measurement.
{"formula": "YOF", "space_group": "R-3m", "property": "a calculation that gave no result", "of": {"calculation": "a search for hops in a learned potential", "settings": {"ion": "Y", "by": "interstitial"}}, "method": {"name": "a search for hops in a learned potential, for the crystal as relaxed in r²SCAN", "program": "UPET 0.3.1, and the DFT code"}, "notes": ["The remaining notes are on the crystal's structure and ground state.", "The gap in r²SCAN is typically 20 to 30% too narrow, by our tests."], "caution": "Some of these results are doubtful; see the notes after them.", "structure": {"cell": {"a": 3.797, "c": 18.904}, "sites": [["Y", "6c", 0, 0, 0.2415], ["O", "6c", 0, 0, 0.1213], ["F", "6c", 0, 0, 0.3695]], "relaxed_in": "r²SCAN", "starting_structure": "a measured one from the Crystallography Open Database"}, "ground_state": {"method": "r²SCAN", "program": "dft", "energy_above_hull_meV_per_atom": 0, "magnetic_order": "none"}, "notes_on_the_results": {"notes": ["No barrier is given for interstitial Y, since the search in the learned potential failed to reach the saddle of a hop that may decide the barrier, and a second search, in PET-OMat, gave no sound path either. So DFT had no sound path to calculate. The search ran in the learned potential PET-MAD, in a supercell of 96 atoms that repeats every 10.8 Å, with the crystal's lattice held. The interstitial and its saddles were then relaxed again in a cell of 192 atoms (15.2 Å), whose energies are given. The potential has no notion of charge. The interstitial can rest in several forms. Form A is at (0.00, 0.00, 0.00), with 2 O at 2.21 Å and 6 F at 2.23 Å. Form B, which is 0.78 eV higher, is at (0.33, 0.67, 0.17), with 6 O at 2.29 Å and 2 F at 2.36 Å. Energies are counted from the interstitial's lowest form. The interstitial's lowest hops are one from form A to form B, in which 2 atoms move together, by 2.79 and 2.60 Å, with its saddle at 3.40 eV; one from form A to form B, of 3.82 Å along ⟨2 −2 1⟩, at 4.27 eV; one from form A to form A, of 3.80 Å along a, at 4.63 eV; one from form B to form B, in which 2 atoms move together, by 2.60 and 2.60 Å, at 4.80 eV. Of 13 candidate hops, 4 were followed to a saddle. As the potential relaxes them, without DFT, the hops that it followed to a saddle cross the crystal in all three directions at 3.40 eV, which is at best an upper limit. That figure doesn't count as a value. Halfway along, and roughly relaxed by the potential in the smaller cell, one hop whose saddle wasn't reached lies at 0.41 eV. The search broke down there, so that is no result. Every barrier, place, length and energy here, but the perfect crystal's, comes from structures that the learned potential relaxed and DFT didn't. Fixed settings of the search for hops, unless a run says otherwise: BFGS relaxes the defect's forms to 0.015 eV/Å or for 150 steps, whichever comes first. A band starts with 5 to 9 images between its ends, and has springs of 1 eV/Å² and the improved tangent. FIRE moves it to 0.3 eV/Å or for 25 steps, and then, with its top image climbing and looser limits for the others, to 0.04 eV/Å or for 80 steps. A band that passes a resting place is split there. A top image that hasn't settled is then moved on its own, by BFGS. A hop is given up if its ends relax to other places, if over 0.12 eV/Å is left on its top image, or if an atom jumps over 2.2 Å between images. In a larger cell BFGS relaxes each form and saddle to 0.01 eV/Å or for 110 steps, with a saddle kept from moving along its band. Any band still running 120 minutes into the search is stopped, and so is any relaxation at 180 minutes. Within one search, any second potential only recalculates the energies, with no atom moved, and its figures aren't given here.", "In hindsight, the atoms don't move in step in the hop whose moves are 2.60 and 2.60 Å, though they're said to move together. At the top of its path, at least one of them has under a third of the fastest one's pace, for the length of its move."]}, "run_times": {"this_calculation": ["The learned potential PET-MAD, relaxations and nudged elastic bands for an interstitial's hops (97 atoms, at least 4 paths, minima and saddles relaxed again with 193 atoms): 64 min on 16 vCPUs (AMD EPYC).", "The learned potential PET-OMat, relaxations and nudged elastic bands for an interstitial's hops (97 atoms, at least 5 paths, minima and saddles relaxed again with 193 atoms): 28 min on 16 vCPUs (AMD EPYC).", "Together these used 25 vCPU-hours."]}}